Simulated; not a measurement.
{"material": "amorphous Hf₆₃Zr₃₇ oxide", "family": "amorphous high-κ oxides", "design": {"base": "Zr", "second": "Hf", "second_percent": 63, "third": null, "third_percent": 0, "fourth": null, "fourth_percent": 0, "nitrogen": 0}, "nominal_atomic_percent": {"Hf": 21.0, "O": 66.67, "Zr": 12.33}, "method": "The learned potential PET-MAD-S 1.6 cooled 6 melts of about 100 atoms (starting temperature 4200 to 4400 K) at 93 to 98 K/ps, with its pressure corrected to DFT's, to 45% of their starting temperature, and then to 300 K in a few ps. r²SCAN+rVV10 then relaxed each glass's atoms and volume at 0 K. Springs kept the hot anions from pairing. So fast a quench leaves more disorder than a real glass has, and the composition may really crystallise or unmix. VASP then calculated the cells in r²SCAN+rVV10 at one k-point, without spin. A cell counts as relaxed if no force is over 0.15 eV/Å. A learned potential proposes how the ions follow a strain or a field, and directions in which it slides are pinned. That can leave one cell's modulus a fifth too high. The moduli are Voigt's averages, an upper bound. Neighbours are counted within 1.32 times the cation's usual distance to its three nearest anions, and their means are over the cations. The mean bond length averages each kind of bond's median. The formation energy is from the elements' crystals and molecules, whose runs had their own cutoff and k-meshes, with no correction. The electrons' responses are plain r²SCAN's. The spectrum is of independent electrons on a finer mesh, with the empty bands raised by HSE06's shift. Tauc's line is fitted where α is 30,000 to 200,000 per cm, and no gap is given where it ends well below the cells' lowest transitions. The index is at 633 nm, from ε∞ in a finite field, with that spectrum's dispersion.", "check_against_measurements": {"summary": "Against measurements on dense films and bulk glasses of oxides and oxynitrides, this method's mean error, and its root-mean-square error in a change, were: density 1% low and 5% (45 cases); Young's modulus 18% low and 21% (29 cases); index 1% high and 3% (34 cases); dielectric constant κ 3% low and 37% (76 cases); Tauc gap 13% low and 23% (31 cases, and 1 with no value). Over amorphous materials of all sorts, they were 1% high and 2% for 50 bond lengths, and 1% high and 13% for 53 coordination numbers. No formation energy or thermal conductivity was compared.", "properties": {"density": {"bar": "met", "least_change_taken_as_resolved": "12%"}, "Young's modulus": {"bar": "missed, with an error in a change of 21% (23% among films), against a bar of 11% and 64% for predicting no change", "least_change_taken_as_resolved": "26%"}, "refractive index": {"bar": "missed, with an error in a change of 4.1% among films, against a bar of 3.5% and 19% for predicting no change", "least_change_taken_as_resolved": "7%"}, "dielectric constant κ": {"bar": "missed, with an error in a change of 37% (45% among films), against a bar of 15% and 90% for predicting no change", "least_change_taken_as_resolved": "57%"}, "Tauc gap": {"bar": "missed, with an error in a change of 23%, against a bar of 9% and 39% for predicting no change", "least_change_taken_as_resolved": "26%"}, "mean bond length": {"bar": "missed, with an error in a change of 2.7% among films, against a bar of 2% and 22% for predicting no change", "least_change_taken_as_resolved": "4%"}, "mean coordination number": {"bar": "missed, with an error in a change of 13% (15% among films), against a bar of 10% and 69% for predicting no change", "least_change_taken_as_resolved": "17%"}}}, "known_limit": "In the comparison with measurements, five of nine films with much La or Zr had a calculated κ of 1.6 to 1.8 times the measured one, though two of LaLuO₃ had a third too little. So a rise in κ that comes from adding either may not be real.", "density_g_per_cm3": {"mean": 7.975, "standard_error": 0.039, "cells": 6}, "youngs_modulus_gpa": {"mean": 153.667, "standard_error": 6.381, "cells": 6}, "refractive_index": {"mean": 2.135, "standard_error": 0.008, "cells": 4}, "static_dielectric_constant": {"mean": 20.374, "standard_error": 0.682, "cells": 4}, "tauc_gap_ev": {"mean": 5.212, "standard_error": 0.016, "cells": 4}, "mean_coordination": {"mean": 6.415, "standard_error": 0.034, "cells": 6}, "mean_bond_length_angstrom": {"mean": 2.117, "standard_error": 0.004, "cells": 6}, "formation_energy_ev_per_atom": {"mean": -3.704, "standard_error": 0.005, "cells": 6}, "reuss_lower_bound_on_youngs_modulus_gpa": 138.744, "neighbours": {"Hf": {"O": {"number": 6.31, "median_distance_angstrom": 2.103}}, "O": {"Hf": {"number": 1.988, "median_distance_angstrom": 2.103}, "Zr": {"number": 1.22, "median_distance_angstrom": 2.139}}, "Zr": {"O": {"number": 6.595, "median_distance_angstrom": 2.139}}}, "spectrum": {"note": "Near and below the gap it includes the defect states that so fast a quench leaves.", "photon_energy_ev": [4.2, 4.7, 5.2, 5.7, 6.2, 6.7, 7.2, 7.7, 8.2], "epsilon_2": [0.0, 0.0, 0.032, 0.361, 1.3, 2.829, 4.263, 5.208, 5.694]}, "notes_on_the_results": {"remarks": ["HSE06's highest filled and lowest empty levels at Γ, which may be a defect's, lie 5.13, 5.03, 5.16, 4.89 eV apart in the cells. It puts the six levels on each side of the gap 1.13 eV further apart, on average, than r²SCAN does.", "Tauc's line is fitted to the cells' mean r²SCAN spectrum of independent electrons, raised by that much, where α is 30,000 to 200,000 cm⁻¹. α first reaches 10,000 cm⁻¹ at 5.40 eV and 100,000 cm⁻¹ at 6.05 eV.", "The cells' own indices are 2.130, 2.149, 2.116, 2.144, and those cells' mean density is 8.015 g/cm³."]}, "run_times": ["melt and quench on the learned potential PET-MAD-S 1.6, 2 runs (99 atoms): 6,845 to 6,940 s each on 4 vCPUs (AMD EPYC).", "r²SCAN+rVV10 relaxation in VASP, 6 runs (99 to 102 atoms): 305 to 426 s each on 16 vCPUs (AMD EPYC, Intel Xeon).", "r²SCAN response to a field in VASP, 4 runs (99 to 102 atoms): 1,109 to 2,073 s each on 16 vCPUs (AMD EPYC, Intel Xeon).", "r²SCAN+rVV10 force constants in VASP, 4 runs (99 to 102 atoms): 506 to 821 s each on 16 vCPUs (AMD EPYC, Intel Xeon).", "r²SCAN+rVV10 elastic constants in VASP, 6 runs (99 to 102 atoms): 877 to 1,688 s each on 16 vCPUs (AMD EPYC, Intel Xeon).", "HSE06 levels in VASP, 4 runs (99 to 102 atoms): 206 to 380 s each on 16 vCPUs (AMD EPYC).", "r²SCAN optical spectrum in VASP, 4 runs (99 to 102 atoms): 489 to 1,205 s each on 16 vCPUs (AMD EPYC, Intel Xeon).", "melt and quench on the learned potential PET-MAD-S 1.6 (with VASP's single points, to correct its pressure), 4 runs (99 to 102 atoms): 5,967 to 8,184 s each on 4 vCPUs (AMD EPYC)."]}